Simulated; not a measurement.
{"formula": "RbAu", "space_group": "Pm-3m", "property": "surface energy and band edges", "of": {"face": "(1 0 0)", "termination": "half a plane of Rb, with Au at 2.05 Å beneath it as cut"}, "method": {"name": "r²SCAN on a slab, with HSE06 for the band edges that are marked so", "program": "dft", "known_error": "In our tests on ten faces, ionisation energies were on average 0.4 eV off in HSE06 and 0.8 in r²SCAN, and up to 1.1 and 1.7 too low (MgO), and seven faces' affinities 0.3 and 0.4 eV off on average, and up to 0.9 and 1.2; the surface energy is untested."}, "notes": ["The cut leaves half of one plane on each side, and a face that ends in a whole plane can have very different values.", "The cut breaks 23.8 Rb–Au (3.55 Å) and 17.9 Rb–Rb (4.10 Å) bonds per nm², for the two new faces together.", "The slab is bare and stoichiometric. A learned potential (PET-OMat) chose its cut and starting positions, from which r²SCAN relaxed it, with its middle held. A reconstruction may have been missed.", "The values leave out spin–orbit coupling.", "The remaining notes are on the crystal's structure and ground state.", "A real form can lie above another if it is made at high pressure or temperature. DFT can also misrank two forms, as r²SCAN puts rutile above anatase, and hcp Co above bcc.", "In an intermetallic compound, boride, carbide or silicide of a transition metal, the gap in r²SCAN can be too wide as well as too narrow."], "caution": "Some of these results are doubtful; see the notes after them.", "structure": {"cell": {"a": 4.098}, "sites": [["Rb", "1a", 0, 0, 0], ["Au", "1b", 0.5, 0.5, 0.5]], "relaxed_in": "r²SCAN", "starting_structure": "a measured one from the Crystallography Open Database", "slab": {"atoms": 24, "thickness_A": 24.6, "surface_cell": {"a": 5.8, "b": 5.8, "gamma": 90.0}}}, "values": {"surface_energy_J_per_m2": 0.35, "ionisation_energy_eV": 1.61, "electron_affinity_eV": 1.08, "ionisation_energy_hse06_eV": 1.4, "electron_affinity_hse06_eV": 1.09, "gap_at_face_eV": 0.53, "tensile_surface_stress_averaged_over_directions_N_per_m": -0.2, "outer_atoms_move_out_from_slab_middle_A": {"Rb": -0.44}}, "ground_state": {"method": "r²SCAN", "program": "dft", "energy_above_hull_meV_per_atom": 24, "magnetic_order": "none"}, "notes_on_the_results": {"notes": ["The ionisation energy lies outside the usual range, so it may be wrong.", "Another cut of this face gives 0.34 J/m².", "The remaining notes are on the crystal's structure and ground state.", "The crystal lies 24 meV per atom above another structure of this formula, one from Alexandria in space group Cmcm."]}, "run_times": {"this_property": ["The learned potential PET-OMat, first guess at the structure, which DFT may not use (2 atoms): 7 s on 4 vCPUs (AMD EPYC).", "The learned potential PET-OMat, screening and relaxations of candidate slabs, 4 runs (at most 128 atoms): from 18 s (1 face) to 78 s (8 faces) on 16 vCPUs, summing to 2.2 min.", "r²SCAN relaxation in a fixed cell, 4 runs (cell with vacuum): from 13 s (10 atoms, 12 k-points, 4 steps) to 17 s (16 atoms, 9 k-points, 3 steps) on 4 vCPUs (AMD EPYC), summing to 60 s.", "r²SCAN relaxation in a fixed cell, 5 runs (cell with vacuum): from 14 s (24 atoms, 9 k-points, 3 steps) to 70 s (36 atoms, 6 k-points, 10 steps) on 16 vCPUs (AMD EPYC), summing to 2.1 min.", "r²SCAN single point, 18 runs: from 6 s (2 atoms, 180 k-points) to 38 s (24 atoms, 12 k-points, cell with vacuum) on 4 vCPUs (AMD EPYC), summing to 4.9 min.", "r²SCAN single point (36 atoms, 12 k-points, cell with vacuum): 33 s on 16 vCPUs (AMD EPYC).", "r²SCAN single point with band energies, 4 runs (cell with vacuum): from 20 s (24 atoms, 25 k-points, bands at 17 k-points) to 33 s (24 atoms, 12 k-points, bands at 22 k-points) on 16 vCPUs (AMD EPYC), summing to 97 s.", "r²SCAN single point with band energies, 2 runs (2 atoms, bands at 1 k-point): 3 s (5×5×5 k-mesh) and 4 s (256 k-points) on 4 vCPUs (AMD EPYC).", "HSE06 single point (2 atoms, 256 k-points): 4 s on 16 vCPUs (AMD EPYC).", "HSE06 single point, 4 runs (cell with vacuum): from 13 s (10 atoms, 12 k-points) to 30 s (18 atoms, 6 k-points) on 16 vCPUs (AMD EPYC), summing to 87 s.", "Together these used 2.6 vCPU-hours.", "These runs were for 5 cuts of its faces together."]}}